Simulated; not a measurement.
{"formula": "Ca5Ti2N6", "space_group": "P-1", "property": "band gap under pressure", "method": {"name": "r²SCAN, from cells of slightly less and more volume with the shape and atoms relaxed, at 0 K", "program": "dft", "known_error": "In our tests of r²SCAN on nine mostly stiff crystals without moments, the gap's dE/d ln V was on average 1.0 eV from the measured one and its dE/dP 7 meV per GPa, though a soft crystal's error per GPa can be many times that."}, "notes": ["The remaining notes are on the crystal's structure and ground state.", "The gap in r²SCAN is typically 20 to 30% too narrow, by our tests."], "caution": "The crystal's structure or ground state is in some doubt; see the notes after the results.", "structure": {"cell": {"a": 6.005, "b": 8.882, "c": 8.777, "alpha": 108.3, "beta": 109.64, "gamma": 102.81}, "sites": [["Ca", "2i", -0.0624, 0.0141, 0.1731], ["Ca", "2i", 0.0436, 0.4226, 0.3174], ["Ca", "2i", 0.1923, 0.3974, 0.9569], ["Ca", "2i", 0.2049, 0.8843, 0.476], ["Ca", "2i", 0.3732, 0.8711, 0.1082], ["Ti", "2i", 0.4227, 0.2954, 0.6308], ["Ti", "2i", 0.5316, 0.7291, 0.7334], ["N", "2i", 0.2417, 0.1656, 0.714], ["N", "2i", 0.136, 0.2185, 0.0889], ["N", "2i", 0.3368, 0.837, 0.8136], ["N", "2i", 0.3092, 0.4865, 0.626], ["N", "2i", 0.2237, 0.6462, 0.2175], ["N", "2i", 0.3734, 0.1361, 0.3989]], "relaxed_in": "r²SCAN", "starting_structure": "a guess, made by putting other elements into another crystal's structure, and relaxing or resizing it with learned potentials"}, "values": {"gap_slope_with_pressure_meV_per_GPa": 26.8, "gap_slope_with_log_volume_eV": -2.51, "least_direct_gap_slope_with_log_volume_eV": -3.49, "hydrostatic_bulk_modulus_GPa": 93.6}, "ground_state": {"method": "r²SCAN", "program": "dft", "energy_above_hull_meV_per_atom": 10, "band_gap_eV": 2.32, "magnetic_order": "none"}, "notes_on_the_results": {"notes": ["With 2% less and more volume (steps of 0.02 in ln V), and the shape and atoms relaxed, the pressure changes by +1.96 and −1.78 GPa, which is a bulk modulus of 93.6 GPa. Each 1% of volume changes a by 0.29%, b by 0.24% and c by 0.31%, and the angles too.", "The r²SCAN gap changes by +52 meV when squeezed and by −48 meV when stretched, so dE/d ln V is −2.51 eV and dE/dP is 26.8 meV per GPa.", "The least direct gap changes by +72 meV when squeezed and by −67 meV when stretched, so its dE/d ln V is −3.49 eV and its dE/dP is 37.3 meV per GPa.", "The remaining notes are on the crystal's structure and ground state.", "The crystal's relaxation moved far from the starting structure."]}, "run_times": {"this_property": ["r²SCAN relaxation in a fixed cell, 11 runs (26 atoms, 112 k-points): from 33 s (3 steps) to 64 s (4 steps) on 16 vCPUs, summing to 8.8 min.", "r²SCAN single point with band energies, 3 runs (26 atoms, 36 k-points, bands at 78 k-points): 17 to 23 s each on 16 vCPUs, summing to 61 s.", "Together these used 2.6 vCPU-hours."]}}